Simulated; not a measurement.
{"formula": "PdIn3", "space_group": "Pnma", "property": "electric field gradients and quadrupole couplings", "method": {"name": "r²SCAN", "program": "our DFT code", "known_error": "In our tests on 74 crystals, 83 quadrupole couplings of various elements lay typically 10% from the measured ones, and within 25% four times in five, though small ones can be far off."}, "notes": ["The gradients are for atoms at rest. Vzz is the tensor's principal value of largest size. A coupling is the size of eQVzz/h, for the isotope's tabulated quadrupole moment Q (Stone, IAEA, INDC(NDS)-0833, 2021). A site's number counts its element's sites in the structure's order.", "Spin–orbit coupling is left out, which can move the gradients at and beside In. In our tests it moved some heavy elements' by next to nothing, and Bi's in Bi₂Se₃ by over half.", "The gradient at Pd is what is left of large parts that cancel. In our repeats of gradients over 0.3 × 10²¹ V/m² that passed our other checks, our DFT code's and VASP's sizes differed by over a quarter at 3 of 36 sites of Pd and 12 of 55 of Pt."], "caution": "Some of these results are doubtful; see the notes after them.", "structure": {"cell": {"a": 7.337, "b": 8.482, "c": 5.552}, "sites": [["Pd", "4c", 0.1283, 0.25, 0.0609], ["In", "4c", 0.5048, 0.25, 0.9171], ["In", "8d", 0.1746, 0.5483, 0.8575]], "relaxed_in": "r²SCAN", "starting_structure": "a guess, made by putting other elements into a known structure and scaling its cell"}, "values": {"sites": {"Pd": {"Vzz_1e21_V_per_m2": 0.39, "asymmetry": 0.19, "isotope": "105Pd", "quadrupole_coupling_size_MHz": 6.17, "highest_NQR_line_MHz": 1.84}, "In1": {"Vzz_1e21_V_per_m2": -6.09, "asymmetry": 0.95, "Vzz_axis": "towards a neighbouring Pd", "isotope": "115In", "quadrupole_coupling_size_MHz": 114, "highest_NQR_line_MHz": 17.5}, "In2": {"Vzz_1e21_V_per_m2": -7.86, "asymmetry": 0.58, "Vzz_axis": "at 15° to its shortest bond (to Pd)", "isotope": "115In", "quadrupole_coupling_size_MHz": 147, "highest_NQR_line_MHz": 23.8}}}, "ground_state": {"method": "r²SCAN", "program": "our DFT code", "energy_above_hull_meV_per_atom": 47, "magnetic_order": "none"}, "notes_on_the_results": {"notes": ["By Löwdin's projections, In1's p orbital along the axis of Vzz holds 0.67 electrons, and the two across it 0.59 each on average; In2's p orbital along the axis of Vzz holds 0.72 electrons, and the two across it 0.63 each on average. These counts move charge from anions to cations, so they compare only between sites with like neighbours, and to about 0.03 electron. In our tests an imbalance of under 0.2 electron followed the gradient poorly.", "At Pd, a coarser mesh of k-points may change the gradient by up to a quarter, or by 0.04 × 10²¹ V/m² where it is small.", "Where the asymmetry is near 1, Vzz's sign and axis say little."]}, "run_times": {"this_property": ["Our DFT code, r²SCAN single point with electric field gradients, 2 runs (16 atoms): 13 s (280 k-points) and 35 s (588 k-points) on 16 vCPUs (Intel Xeon).", "Our DFT code, r²SCAN single point (16 atoms, 280 k-points): 21 s on 16 vCPUs (Intel Xeon).", "Together these used 18 vCPU-minutes."]}}